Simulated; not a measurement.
{"formula": "Fe3Ni", "space_group": "Pm-3n", "property": "orbital make-up of the electronic states", "method": {"name": "r²SCAN, with Löwdin's projections of the states", "program": "our DFT code", "known_error": "In our tests on 61 crystals, our DFT code and VASP agreed within 0.05 eV on a centre and 1 point on a share nine times in ten, but another choice of orbitals often changes a share by 10 to 60% of itself, and typically moves a centre by 0.1 eV, or by 0.3 for an early metal's d and 0.7 for a metal's p."}, "notes": ["Our DFT code projects the states on free atoms' orbitals, made orthogonal by Löwdin's method, and our own script averages over energy, so counts and shares are approximate.", "A shell's centre is the mean energy of the middle 80% of its filled states, over all its element's atoms, and its marks are the means around their 10% and 90% points. Its count includes its share of the bonds, so a formally empty shell has one too.", "Energies are from the Fermi level, and states are counted down to −12 eV. A shell may have gaps between its marks, so its centre is a mean and needn't be a level. Weight in a distant band can pull a mark far out, and the centre too.", "Densities of states are of both spins, and are converged to about 5%, except beside narrow peaks and in dips. Those at the Fermi level are averaged over about 0.1 eV, so beside a steep edge they take in its tail.", "The rest of the states lies in shells that aren't named, such as most elements' outer s, or in no orbital, as between the atoms. Most metals' empty p shells aren't projected on, so their neighbours' counts and shares take in part of that weight.", "The remaining notes are on the crystal's structure and ground state.", "r²SCAN puts the magnetic metals Cr, Fe and Co too low in energy beside many of their compounds, so one that has been made can seem unstable, most of all where that element is among its competing phases.", "r²SCAN can give a metal moments that are too large, or that the real one lacks, and can choose the wrong order."], "values": {"filled_shells": {"Fe 3d": {"electrons_per_atom": 6.7, "centre_eV": -2.91, "lower_mark_eV": -5.0, "upper_mark_eV": -1.2}, "Ni 3d": {"electrons_per_atom": 8.8, "centre_eV": -2.69, "lower_mark_eV": -4.4, "upper_mark_eV": -1.4}}, "states_at_the_fermi_level_per_eV_per_atom": 0.71, "mean_states_per_eV_per_atom_in_ranges_from_the_fermi_level": {"−1.5 to 0 eV": 0.83, "−0.3 to 0 eV": 0.52, "0 to 0.3 eV": 0.69, "0 to 1.5 eV": 0.81}, "shares_at_the_fermi_level_percent": {"Fe 3d": 59, "Ni 3d": 23, "the rest": 18}, "states_at_the_fermi_level_per_eV_per_atom_of_its_element": {"Fe 3d": 0.55, "Ni 3d": 0.65}}, "structure": {"cell": {"a": 4.538}, "sites": [["Fe", "6c", 0.25, 0, 0.5], ["Ni", "2a", 0, 0, 0]], "relaxed_in": "r²SCAN", "starting_structure": "a calculated one from the Alexandria database"}, "ground_state": {"method": "r²SCAN", "program": "our DFT code", "energy_above_hull_meV_per_atom": 40, "magnetic_order": "ferromagnetic"}, "notes_on_the_results": {"notes": ["Within 1.5 eV of the Fermi level the density of states, per eV and atom and averaged over about 0.1 eV, is highest (1.80) at the lower end of that range. Within 1.5 eV of the Fermi level it is lowest (0.30) at −0.35 eV.", "The remaining notes are on the crystal's structure and ground state.", "Another structure of this formula, one built by analogy with a form of Fe₃Co, in space group P4/mmm, lies 15 meV per atom below the crystal."]}, "run_times": {"this_property": ["Our DFT code, r²SCAN single point with density of states (8 atoms, 8×8×8 k-mesh, 15×15×15 k-mesh for the density of states, spin-polarised): 22 s on 16 vCPUs (Intel Xeon)."]}}